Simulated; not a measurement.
{"material": "amorphous ZrSiO₄", "defect": "Y in place of Zr", "method": "These results are calculated by density functional theory, in the hybrid HSE06 unless a key names another functional. The film is modelled by 6 periodic cells, with no surface, which were chosen from 8 for a low energy, a wide gap and few dangling bonds. First the learned potential PET-MAD-S 1.6 quenched them from the melt at about 70 K/ps, with springs to keep hot anions from pairing. r²SCAN then aged each by keeping whichever of over 100 local disturbances lowered it, and r²SCAN+rVV10 relaxed it to zero stress. Plain r²SCAN then relaxed its atoms once more. Each site is a random Zr atom of a cell. The film only relaxes about the defect, and isn't melted or annealed with it, so an impurity that was there during growth may be bonded otherwise. Our plane-wave PAW DFT code relaxed each charge at fixed volume and spin, first in r²SCAN (500 eV) from distorted starts and from the neighbouring charges' structures, and then in HSE06 (450 eV) from the best of those, at Γ. Spin–orbit coupling and zero-point motion are left out. Charged cells have Kumagai and Oba's correction, and vertical levels that of Gake et al., both in our own code, with the film's dielectric constants from perturbation theory in r²SCAN, at Γ in one to three of its cells.", "known_error": "In our tests, mostly on vacancies, H and main-group guests in oxides and nitrides, a site's thermodynamic level in HSE06 moved by 0.05 eV in VASP at the same structures (root mean square), by 0.2 in a cell four times as large, and by 0.2 with 60% more starts, which moved a mean of six sites by 0.1. Most hardly moved, and a few by 1 eV or more. Those starts moved HSE06's vertical levels by 0.4 eV, and formation energies in both HSE06 and r²SCAN by 0.2, apart from two sites in Si₃N₄. Where we compared them, HSE06's gaps of such cells lay from about 1.5 eV under measured ones (SiO₂ and AlN) to about 1 over (Nb₂O₅), so whether a level near an edge is in a real film's gap isn't settled.", "check_against_measurements": "In HSE06, eleven vertical levels in amorphous oxides were 0.9 eV from measured absorption, photoemission and detrapping energies (root mean square), which misses our bar of 0.6, though an absorption also has the attraction that these leave out. The error in a change was 1.2 eV, against 2.1 for predicting none. HSE06's thermodynamic levels in two silicate glasses failed against redox potentials in melts: under 80% of pairs were in order, and changes were worse than predicting none. A melt compensates each charge and these cells don't, and the errors follow the defect's charge, by about 1 eV for each unit.", "definitions": "A level is the Fermi level at which two relaxed charges are equal in energy, whatever barrier lies between them. A vertical level keeps the atoms of its first charge, and has no attraction between electron and hole. Each method's edges are its own highest filled and lowest empty levels of the same cell with nothing added. They can be tail states, and they and the film's own traps can lie on the miscoordinated atoms that a fast quench leaves. U is the level at which a charge gains an electron less that at which it loses one. It is given only at sites where every carrier is on or beside the defect, and the spin on the Y changes in both steps with no bond between anions made or broken, so its mean needn't be the difference of the mean levels. A carrier counts as spread if under about half of it lies in a sphere of 15 atoms' volume. So small a cell can't hold a shallow, hydrogen-like state. A state with no unpaired electron is spin-restricted. Each method has its own state of each charge, which is the lowest that it found, except that one with a spread carrier has to be 0.7 eV lower to count, and one with a carrier trapped elsewhere 0.5 eV. Charges that weren't tried can be lower, as the film itself can trap further carriers. A bond is any contact within 0.45 Å of the covalent radii's sum that no third atom bridges at over 80°. Formation energies have the Fermi level at the method's own valence edge, and exchange atoms with hcp Y and ω-Zr. They leave out what the glass itself gained, where undoing the defect shows a gain. If the Y held all the change, its formal valence would be the charge plus 4. An atom's spin or share is that in its Voronoi cell.", "charges_tried": ["0", "−1"], "site": "4 of 6", "place_angstrom": [9.0, 5.82, 9.06], "bonds_of_the_Zr_that_was_there_in_r2scan": "O at 1.94, O at 2.05, O at 2.06, O at 2.14, O at 2.23, O at 2.33 Å", "the_host_cells_atoms_by_number_of_bonds_in_r2scan": {"O": {"2": 33, "3": 35, "4": 4}, "Si": {"4": 17, "5": 1}, "Zr": {"6": 12, "7": 6}}, "structure_before_relaxing_made_from_the_r2scan_host": {"lattice_angstrom": [[10.846, 0.21, 0.172], [0.213, 11.21, -0.001], [0.174, 0.002, 11.579]], "positions_angstrom": {"O1": [8.57, 2.97, 5.72], "O2": [5.64, 5.41, 5.76], "O3": [2.3, 5.78, 4.35], "O4": [2.47, 7.05, 11.01], "O5": [10.62, 5.9, 10.34], "O6": [0.46, 8.0, 5.78], "O7": [3.17, 10.49, 6.96], "O8": [10.67, 8.79, 9.89], "O9": [7.76, 0.84, 7.7], "O10": [6.37, 3.26, 7.26], "O11": [8.54, 9.72, 11.1], "O12": [6.51, 10.5, 3.13], "O13": [4.88, 1.15, 6.89], "O14": [5.99, 8.44, 1.15], "O15": [8.59, 6.03, 6.88], "O16": [7.96, 0.76, 4.34], "O17": [9.35, 3.87, 8.25], "O18": [7.89, 5.31, 4.38], "O19": [8.63, 9.18, 2.43], "O20": [5.11, 4.96, 3.17], "O21": [10.16, 7.31, 1.25], "O22": [7.58, 3.14, 3.2], "O23": [6.12, 10.3, 8.49], "O24": [3.49, 7.21, 6.15], "O25": [8.72, 9.7, 8.37], "O26": [3.63, 1.15, 0.22], "O27": [5.93, 10.76, 11.04], "O28": [5.2, 2.65, 4.39], "O29": [7.35, 4.81, 9.73], "O30": [5.32, 3.8, 11.09], "O31": [1.43, 4.14, 6.66], "O32": [4.11, 11.25, 4.72], "O33": [5.93, 7.72, 7.25], "O34": [2.47, 8.64, 8.59], "O35": [10.5, 1.64, 6.96], "O36": [5.76, 6.27, 11.53], "O37": [3.07, 11.15, 2.49], "O38": [9.95, 3.52, 11.6], "O39": [9.89, 1.64, 9.59], "O40": [2.86, 3.35, 3.25], "O41": [3.73, 10.82, 9.44], "O42": [1.37, 2.34, 8.55], "O43": [0.93, -0.23, 8.57], "O44": [7.2, 9.99, 6.17], "O45": [10.65, 5.83, 5.38], "O46": [9.45, 0.94, 0.59], "O47": [3.59, 8.78, 3.79], "O48": [9.92, 4.56, 2.79], "O49": [2.41, 6.13, 8.23], "O50": [8.32, 7.53, 9.67], "O51": [2.47, 1.77, 6.2], "O52": [6.78, 0.91, 1.2], "O53": [3.73, 3.32, 7.87], "O54": [5.7, 1.97, 9.26], "O55": [10.0, 10.4, 5.1], "O56": [10.48, 0.89, 3.0], "O57": [1.19, 0.58, 0.6], "O58": [5.08, 2.56, 1.94], "O59": [4.05, 6.93, 2.04], "O60": [4.88, 8.51, 9.91], "O61": [4.96, 5.71, 9.15], "O62": [3.18, 9.71, 0.42], "O63": [10.66, 6.79, 7.75], "O64": [10.86, 9.95, 1.33], "O65": [8.8, 7.97, 5.36], "O66": [7.84, 5.43, 1.69], "O67": [6.12, 7.45, 3.95], "O68": [1.23, 4.86, 1.47], "O69": [7.8, 2.2, 10.7], "O70": [1.63, 10.22, 4.55], "O71": [11.0, 8.53, 3.45], "O72": [11.0, 3.1, 4.73], "Si73": [10.66, 0.35, 1.49], "Si74": [2.9, 11.24, 0.87], "Si75": [9.88, 7.08, 6.23], "Si76": [3.12, 10.29, 3.84], "Si77": [0.23, 1.2, 8.3], "Si78": [0.4, 9.18, 4.62], "Si79": [2.58, 10.24, 8.44], "Si80": [9.07, 8.97, 9.78], "Si81": [10.16, 8.69, 2.05], "Si82": [5.18, 10.12, 9.76], "Si83": [7.49, 10.5, 7.68], "Si84": [3.55, 0.56, 6.19], "Si85": [9.39, 2.11, 11.12], "Si86": [8.33, 4.58, 2.99], "Si87": [2.26, 2.92, 7.33], "Si88": [5.08, 2.43, 7.86], "Si89": [4.44, 3.47, 3.1], "Si90": [5.85, 5.13, 10.37], "Zr91": [6.68, 3.81, 5.23], "Zr92": [5.59, 1.87, 11.45], "Zr93": [1.73, 6.25, 6.35], "Zr94": [6.93, 6.95, 5.8], "Zr95": [4.05, 6.89, 4.14], "Zr96": [7.11, 10.05, 0.98], "Zr97": [1.15, 4.36, 3.39], "Zr98": [10.35, 5.33, 0.81], "Zr99": [8.01, 9.9, 4.4], "Zr100": [7.82, 2.53, 8.68], "Zr101": [4.26, 7.27, 8.21], "Zr102": [1.16, 7.15, 9.56], "Zr103": [3.88, 7.88, 0.24], "Zr104": [9.87, 1.35, 4.86], "Zr105": [10.11, 4.05, 6.37], "Zr106": [6.4, 1.32, 3.09], "Zr107": [6.13, 6.57, 1.91], "Y108": [9.0, 5.82, 9.06]}}, "gap_in_hse06_ev": 5.34, "gap_in_r2scan_ev": 4.04, "levels": [{"charges": "0/−1", "above_valence_edge_in_hse06_ev": 0.86, "below_conduction_edge_in_hse06_ev": 4.48, "above_valence_edge_in_r2scan_ev": 0.33, "notes_on_hse06": ["Here the spin changes on the atoms beside the Y, and hardly on the Y itself."]}], "vertical_levels": [{"from_charge": "0", "to_charge": "−1", "above_valence_edge_in_hse06_ev": 2.41, "below_conduction_edge_in_hse06_ev": 2.93}], "states_in_hse06": [{"charge": "0", "unpaired_electrons": 1, "carriers": "on or beside the defect", "lowest_of_the_charges_tried_at_fermi_levels": "below 0.86 eV", "formation_energy_in_r2scan_ev": 2.21, "bonds_of_the_added_Y": "O at 2.17, O at 2.17, O at 2.19, O at 2.28, O at 2.31, O at 2.42 Å", "atoms_with_most_spin": [{"atom": "O50", "spin": 0.8, "from_the_added_atom_angstrom": 2.3, "bonds": "Si at 1.68, Y at 2.28 Å"}, {"atom": "O25", "spin": 0.15, "from_the_added_atom_angstrom": 3.9, "bonds": "Si at 1.62, Si at 1.65 Å"}], "other_minima": [{"uncorrected_energy_over_this_in_hse06_ev": -0.23, "unpaired_electrons": 1, "carriers": "some trapped elsewhere in the film"}, {"uncorrected_energy_over_this_in_hse06_ev": 0.2, "unpaired_electrons": 1}, {"uncorrected_energy_over_this_in_hse06_ev": 0.52, "unpaired_electrons": 1}], "unpaired_electrons_tried_in_either_method": [1], "starts": {"HSE06": 4, "r²SCAN": 10}, "largest_force_ev_per_angstrom": 0.031, "relaxed_positions_of_atoms_that_moved_over_0.15_angstrom": {"O11": [8.63, 9.88, 11.22], "O29": [7.21, 4.69, 9.69], "O46": [9.5, 1.07, 0.65], "O50": [8.14, 7.77, 9.82], "Si80": [9.11, 9.14, 9.9]}}, {"charge": "−1", "unpaired_electrons": 0, "lowest_of_the_charges_tried_at_fermi_levels": "above 0.86 eV", "formation_energy_in_r2scan_ev": 2.54, "correction_included_in_hse06_ev": 0.14, "bonds_of_the_added_Y": "O at 2.06, O at 2.21, O at 2.23, O at 2.26, O at 2.37, O at 2.46 Å", "unpaired_electrons_tried_in_either_method": [0], "starts": {"HSE06": 1, "r²SCAN": 7}, "largest_force_ev_per_angstrom": 0.036, "relaxed_positions_of_atoms_that_moved_over_0.15_angstrom": {"O5": [10.79, 5.92, 10.42], "O11": [8.62, 9.84, 11.19], "O29": [7.19, 4.64, 9.69], "O30": [5.17, 3.76, 11.11], "O46": [9.5, 1.06, 0.66], "O50": [8.23, 7.61, 9.9]}}]}